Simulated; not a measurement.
{"property": "core-level binding energies and their shifts (XPS)", "surface": "Mo(110), with half a layer of O in threefold hollows (2×1)", "species": "SiHMe3 (trimethylsilane), after a reaction on the surface. It is split into C3H9Si (bonded to the surface's O) and H (bonded to the surface's Mo). Within the adsorbate 1 Si–H bond opened.", "structure_from": "r²SCAN+rVV10 in our DFT code relaxed it, after a search with a learned potential. That search was for the whole adsorbate and met this product on the way, so other products may lie lower, and the barrier to it wasn't calculated. In that functional it lies at -1.88 eV from the clean slab and the free adsorbate.", "series": ["Core levels of the products of the adsorption of trimethylsilyl compounds, Me3SiX, on Mo(110), with half a layer of O in threefold hollows (2×1), changing the group X", "Core levels of the products of the adsorption of SiHMe3 on metals with adsorbed O, changing the metal, with its usual cover of O", "Core levels of the products of the adsorption of SiHMe3 on the metals, nitrides and oxides that meet in selective deposition, changing the surface"], "slab": "The slab was cut from the bulk crystal, with 4 atomic layers. The lowest 2 are held at the bulk's places. Here its cell has 64 Mo, 8 O, Si, 10 H and 3 C in all, on 1.12 nm², which makes 0.89 of the added species per nm². The pattern of O is borrowed from W(110).", "definition": "A binding energy is the energy that takes one electron out of that atom's core shell, with the other electrons relaxed and the nuclei held, as in the main line of an X-ray photoelectron spectrum (XPS). It counts from the Fermi level. For a shift from a gas, the clean face's work function is added. A shift is this line less the other, so that a positive one is a higher binding energy. Its initial-state part is the change in the depth of the shell's Kohn–Sham level without a hole, and its final-state part is the rest, which is negative where the hole is better screened. Satellites, multiplets and vibrations are left out.", "method": "Plane-wave PAW DFT in VASP 6.6.1, in r²SCAN, RPBE and PBEsol, all on that one structure, with a cutoff of 450 eV, real-space projectors, Gaussian smearing of 0.15 eV, a Γ-centred 3×3 mesh, and the Coulomb kernel cut off across the vacuum. The PAW files are Mo_sv, O, Si_GW, H and C. Each energy is the difference of two self-consistent total energies, with and without the hole (ΔSCF). The hole is spherical and has no spin, and the rest of the core is frozen. The runs have no spin. The electron goes to the Fermi level. Our own classical correction, for a charge and its mirror image with the calculated dipole, takes out the repulsion of the hole's periodic images. Charges are Bader's, from critic2, and count the hole's own. They're only a rough guide to a shift, since a hole makes its atom's basin swell, and the border between two atoms of one element moves easily. So a species' gain of Bader electrons overstates what the hole draws from the slab, most of all where its atom is bonded to the surface. A bond here is a distance within about 0.4 Å of the sum of two covalent radii. For H that is 0.3 Å, so a line's fragment may be named without an H that bridges to the surface.", "scale": "The calculation gives only differences, so each functional is made to match one measured line of each element, which no shift depends on: Si 2p3/2 at 107.1 eV in SiH4 gas (our estimate from the 107.3 eV that Ozaki et al., 2016 give for Si 2p, which we take for the doublet's centre); C 1s at 290.84 eV in CH4 gas (as given by Wang and Chong, 2025); O 1s at 539.9 eV in H2O gas (as given by Ozaki et al., 2016); Mo 3d5/2 at 227.9 eV from the Fermi level in molybdenum (as given by the X-Ray Data Booklet).", "known_errors": "Our lab check was on faces of metals, clean and with atoms or small molecules. r²SCAN missed 19 measured shifts of the substrate's own top atoms by 0.07 eV on average, or 20% of their mean size (RPBE by 0.06 eV and PBEsol by 0.06 eV), and by 0.1 at most, and had the right sign in 15 of the 15 of 0.2 eV or more. It missed 34 binding energies by 0.20 eV on average, or 0.05% (RPBE by 0.26 eV and PBEsol by 0.27 eV), and by 0.7 at most. In a change of those from one species or surface to another it missed by 0.29 eV, or 23% of the changes' mean size. That met our own marks. It had no case like this one, with such a species on this sort of substrate, so these values' errors may be larger. On the molecules by which we chose the PAW files, r²SCAN's shifts differed on average from those of all-electron PySCF, whose whole core relaxes, by 0.18 eV for Si (7%; 6 molecules; 0.11 eV in the final-state part alone), 0.05 eV for C (1%; 10 molecules; 0.03 eV in the final-state part alone), 0.03 eV for O (2%; 8 molecules; 0.05 eV in the final-state part alone) and 0.17 eV for Mo (3%; 4 molecules; 0.04 eV in the final-state part alone). In tests on Al, Cu or Ru, a line moved by 0.02 eV on average and 0.07 at most with the holes twice as far apart, at the same coverage (6 holes, in PBEsol); by 0.01 eV on average and 0.02 at most with a finer k-mesh (6 holes, in PBEsol); by 0.04 eV on average and 0.14 at most with a cutoff of 600 eV and exact projectors (6 holes, in r²SCAN). At the top of a tall species the holes' distance moved one by 0.11 eV. No thicker slab of a metal was tested. No shift of a surface species from a free molecule was checked against measurements, and such a one also has the error of the face's vacuum level. The lines are for this coverage, and include the field of the species in the other cells. In three PBEsol tests outside metals, a quarter of the coverage moved a line by 0.14 to 0.37 eV, or 14 to 27% of the species' change to the vacuum level. A line also depends on its structure: bonds 0.02 Å shorter moved one molecule's Hf 4f by 0.22 eV.", "substrate": {"about": "Its own lines are of a hole in a supercell of 64 atoms of the bulk crystal, at the slab's calculated lattice. The scales' crystals have lattices of their own, so even a pure metal's line can differ a little from the one that sets its scale.", "binding_energy_eV": {"Mo 3d5/2": {"r²SCAN": 227.9, "RPBE": 227.9, "PBEsol": 227.9}}, "clean_face's_work_function_eV": {"r²SCAN": 5.09, "RPBE": 4.9, "PBEsol": 5.16}, "work_function_with_the_species_in_r²SCAN_eV": 4.36}, "lines": [{"line": "Si 2p3/2", "atom": "Si1", "which_is": "Si in C3H9Si, bonded to 3 C, and to O of the surface", "atoms_like_it_with_itself": 1, "bond_lengths_ang": {"C": [1.85, 1.86, 1.86], "surface O": [1.71]}, "height_over_the_clean_face's_outermost_heavy_atom_ang": 2.0, "binding_energy_eV": {"r²SCAN": 100.92, "RPBE": 100.94, "PBEsol": 100.86}, "shifts": [{"from": "free SiHMe3's Si bonded to H and 3 C", "eV": {"r²SCAN": 0.05, "RPBE": -0.07, "PBEsol": 0.03}, "initial-state_part_in_r²SCAN_eV": 1.79, "final-state_part_in_r²SCAN_eV": -1.74}], "in_r²SCAN": {"bader_charge_without_and_with_the_hole_e": [2.88, 2.2], "species'_gain_of_bader_electrons_with_the_hole": 0.37, "correction_for_the_hole's_images_already_included_eV": -0.13}}, {"line": "C 1s", "atom": "C2", "which_is": "C in C3H9Si, bonded to 3 H and Si", "atoms_like_it_with_itself": 3, "bond_lengths_ang": {"H": [1.09, 1.09, 1.09], "Si": [1.86]}, "height_over_the_clean_face's_outermost_heavy_atom_ang": 2.4, "binding_energy_eV": {"r²SCAN": 284.1, "RPBE": 284.21, "PBEsol": 284.11}, "shifts": [{"from": "free SiHMe3's C bonded to 3 H and Si", "eV": {"r²SCAN": -0.73, "RPBE": -0.79, "PBEsol": -0.72}, "initial-state_part_in_r²SCAN_eV": 0.98, "final-state_part_in_r²SCAN_eV": -1.71}], "in_r²SCAN": {"bader_charge_without_and_with_the_hole_e": [-0.77, -1.42], "species'_gain_of_bader_electrons_with_the_hole": 0.2, "range_of_the_like_atoms'_initial-state_shifts_from_this_one_eV": [-0.12, 0.02], "correction_for_the_hole's_images_already_included_eV": -0.19}}, {"line": "O 1s", "atom": "O3", "which_is": "surface O bonded to 3 Mo, and to Si of the species", "atoms_like_it_with_itself": 1, "bond_lengths_ang": {"Mo": [2.12, 2.2, 2.25], "species Si": [1.71]}, "height_over_the_clean_face's_outermost_heavy_atom_ang": 0.3, "binding_energy_eV": {"r²SCAN": 531.38, "RPBE": 531.38, "PBEsol": 531.57}, "in_r²SCAN": {"bader_charge_without_and_with_the_hole_e": [-1.42, -0.91], "correction_for_the_hole's_images_already_included_eV": -0.02}}, {"line": "Mo 3d5/2", "atom": "Mo4", "which_is": "surface Mo bonded to H, O and 10 Mo", "atoms_like_it_with_itself": 2, "bond_lengths_ang": {"H": [2.03], "O": [2.25], "Mo": "2.57 to 3.23"}, "height_over_the_clean_face's_outermost_heavy_atom_ang": -1.2, "binding_energy_eV": {"r²SCAN": 227.84, "RPBE": 227.82, "PBEsol": 227.82}, "shifts": [{"from": "the substrate's own line", "eV": {"r²SCAN": -0.05, "RPBE": -0.08, "PBEsol": -0.08}, "initial-state_part_in_r²SCAN_eV": 0.1, "final-state_part_in_r²SCAN_eV": -0.15}], "in_r²SCAN": {"bader_charge_without_and_with_the_hole_e": [0.33, -0.11], "range_of_the_like_atoms'_initial-state_shifts_from_this_one_eV": [0.0, 0.19], "correction_for_the_hole's_images_already_included_eV": 0.0}}, {"line": "Mo 3d5/2", "atom": "Mo5", "which_is": "surface Mo bonded to 2 O, H and 10 Mo", "atoms_like_it_with_itself": 1, "bond_lengths_ang": {"O": [2.04, 2.06], "H": [2.06], "Mo": "2.65 to 3.20"}, "height_over_the_clean_face's_outermost_heavy_atom_ang": -1.1, "binding_energy_eV": {"r²SCAN": 228.3, "RPBE": 228.25, "PBEsol": 228.24}, "shifts": [{"from": "the substrate's own line", "eV": {"r²SCAN": 0.41, "RPBE": 0.36, "PBEsol": 0.35}, "initial-state_part_in_r²SCAN_eV": 0.53, "final-state_part_in_r²SCAN_eV": -0.12}], "in_r²SCAN": {"bader_charge_without_and_with_the_hole_e": [0.73, 0.27], "correction_for_the_hole's_images_already_included_eV": 0.0}}], "agreement_of_the_functionals": {"shifts_whose_sign_they_agree_on": 2, "shifts_whose_sign_they_disagree_on": 0, "other_shifts_within_0.1_eV_of_zero_in_one_or_more": 2, "their_mean_span": "0.07 eV, or 23% of the shifts' mean size"}, "clean_face's_top_atoms'_binding_energies_in_r²SCAN_eV": ["O bonded to 3 Mo, 0.0 Å deep: 530.12", "Mo bonded to 2 O and 10 Mo, 1.1 Å deep: 228.29", "Mo bonded to O and 10 Mo, 1.2 Å deep: 228.05", "Mo bonded to 14 Mo, 3.4 Å deep: 228.01"], "structure": {"about": "In Å, with z along the outward normal. The atoms with lines are numbered, and the rest of the species and the slab's nearest atoms follow.", "cell_ang": [[10.891, 0.0, 0.0], [-3.63, 10.268, 0.0], [0.0, 0.0, 22.0]], "atoms": ["Si1 0.00 0.00 0.00", "C2 1.13 1.40 0.47", "O3 0.07 -0.15 -1.71", "Mo4 -1.49 -0.93 -3.14", "Mo5 -3.16 -3.65 -3.08", "C 0.57 -1.58 0.78", "H -0.05 -2.43 0.49", "H 0.52 -1.48 1.86", "H 1.60 -1.83 0.51", "C -1.78 0.33 0.44", "H -2.44 -0.45 0.05", "H -2.12 1.30 0.07", "H -1.89 0.34 1.53", "H 0.79 2.35 0.06", "H 1.17 1.49 1.56", "H 2.16 1.22 0.13", "H -1.74 -2.61 -2.02", "O -4.57 -2.69 -1.96", "O -3.66 -5.29 -1.95", "Mo 1.41 -1.07 -3.07", "Mo 0.48 1.49 -3.11", "Mo -4.05 -1.06 -3.09", "O -0.92 2.43 -1.96", "Mo -2.34 1.58 -3.15", "Mo -0.52 -3.55 -3.12", "O 0.93 -2.72 -1.96", "Mo -0.43 0.25 -5.28", "Mo -4.06 -4.89 -5.30", "Mo -2.26 -2.31 -5.33", "Mo -2.22 -6.21 -3.07", "Mo -5.98 -3.52 -3.15", "Mo -3.17 0.25 -5.35", "Mo -5.07 -6.08 -3.16", "Mo -1.35 -4.88 -5.34", "Mo -4.97 -2.32 -5.30", "Mo 0.47 -2.32 -5.29", "O 4.50 2.43 -1.96", "Mo 3.09 1.61 -3.13"]}, "run_times": ["the ground state of a slab in VASP, in PBEsol and then RPBE and then r²SCAN (86 atoms): 4,230 s on 16 vCPUs (AMD EPYC).", "a core hole of a slab in VASP, in PBEsol and then RPBE and then r²SCAN, 5 runs (86 atoms): 2,301 to 3,895 s each on 16 vCPUs (AMD EPYC, Intel Xeon)."]}